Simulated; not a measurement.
{"formula": "ScInTe3", "space_group": "Cmc2_1", "property": "point defect", "of": {"defect": "Sc vacancy"}, "method": {"name": "r²SCAN+rVV10 supercell at one k-point, searched from several starting structures in PBEsol, corrected for its size, and set against HSE06's band edges", "program": "VASP 6.6.1, with our DFT code for the band edges and the permittivity, and pydefect 0.10.1 for the correction", "known_error": "This sort of defect wasn't checked systematically, but donors' levels deeper than 0.1 eV were 0.4 eV from measured ones on average, and anion vacancies' 0.6 eV; formation energies were 0.5 eV off for Schottky and Frenkel pairs, nearly all in halides, and a like calculation of neutral oxygen vacancies was 0.8 eV off."}, "notes": ["Charges from +1 to −3 were calculated, in a supercell of 50 atoms whose images lie 11.1 Å apart. There, at one mean-value k-point, away from Γ, VASP relaxed 41 defect structures with PBEsol, and then, with r²SCAN+rVV10, the best at each charge that the defect held. A relaxation stops, often at its first step in the second functional, once it is predicted to gain under 4 meV more in the first or 8 meV in the second, and that gain is counted. One that runs out of steps may have up to 50 meV left. The size correction (after Kumagai and Oba) uses a static permittivity of 9.3 to 18.2 by axis.", "At a charge of −1 or above, the vacancy's holes can bond the anions around it in many ways. So further starting structures brought those anions together, or moved one towards the empty site. The most promising new structures, if any, were also relaxed in r²SCAN+rVV10, and count where it finds them clearly lower. A still lower one isn't ruled out.", "The remaining notes are on the crystal's structure and ground state.", "Without spin–orbit coupling, a narrow gap in r²SCAN+rVV10 of a compound of Sb, Te, Hg or Tl can be too wide as well as too narrow.", "With spin–orbit coupling a gap in r²SCAN+rVV10 is usually too narrow, so it needn't be nearer the real one than the gap without."], "caution": "Some of these results are doubtful; see the notes after them.", "structure": {"cell": {"a": 4.281, "b": 21.829, "c": 7.065}, "sites": [["Sc", "4a", 0, 0.1675, 0], ["In", "4a", 0, 0.3809, 0.0804], ["Te", "4a", 0, 0.0582, 0.7542], ["Te", "4a", 0, 0.2683, 0.2816], ["Te", "4a", 0, 0.3964, 0.695]], "relaxed_in": "r²SCAN+rVV10", "starting_structure": "a calculated one from the Alexandria database"}, "values": {"host_band_gap_eV": 1.16, "stable_charges": [1, -1, -3], "further_charges_may_be_stable": true, "transition_levels": [{"charges": "+1/-1", "above_valence_band_eV": 0.25, "below_conduction_band_eV": 0.91}, {"charges": "-1/-3", "above_valence_band_eV": 0.46, "below_conduction_band_eV": 0.7}], "formation_energy_with_fermi_level_at_valence_band_top_eV": {"+1": 1.63, "0": 1.89, "-1": 2.12, "-2": 2.64, "-3": 3.04}, "formation_energy_with_fermi_level_in_mid_gap_eV": 1.3, "growth_for_these_energies": {"favours_the_defect": "most", "chemical_potentials_from_elements_at_0_K_eV": {"Sc": -3.58}, "in_equilibrium_with": ["the phases into which the crystal would decompose, in its place", "solid In₂Te₃ from our own calculations", "solid Sc₂Te₃ from the Materials Project", "solid In₂Te₅ from the Materials Project"]}, "opposite_growth": {"chemical_potentials_from_elements_at_0_K_eV": {"Sc": -3.19}, "in_equilibrium_with": ["the phases into which the crystal would decompose, in its place", "solid In₂Te₃ from our own calculations", "solid Sc₂Te₃ from the Materials Project", "solid In₇Te₁₀ from the Materials Project"], "adds_to_formation_energy_eV": 0.39}, "capture_of_a_carrier": {"charge_before": -1, "captures": "electron", "zero_phonon_line_eV": 0.64, "relaxation_energy_eV": 0.48, "mean_phonon_energy_meV": 13, "huang_rhys_factor": null, "classical_barrier_to_nonradiative_capture_eV": 0.01, "emission_peak_if_radiative_eV": null, "emission_width_at_300_K_eV": null}}, "ground_state": {"method": "r²SCAN+rVV10", "program": "our DFT code", "energy_above_hull_meV_per_atom": 18, "magnetic_order": "none"}, "notes_on_the_results": {"notes": ["Aligned by the mean electrostatic potential, HSE06's valence-band top lies 0.19 eV below r²SCAN+rVV10's, and its conduction-band bottom 0.23 eV above r²SCAN+rVV10's, whose gap is 0.74 eV with the supercell's settings. These values leave out spin–orbit coupling, which narrows the ground state's gap by 0.27 eV. Unless it is said below, a deep level stays put while those edges move, so its depth changes by that edge's shift.", "The level (+1/−1) takes more than one electron at once, but there the charge 0 lies 0.01 eV higher, so near that a negative U isn't shown. The level (−1/−3) takes more than one electron at once, but there the charge −2 lies 0.06 eV higher, so near that a negative U isn't shown.", "At a charge of −3, its 6 nearest Te (at first 2.90 to 2.99 Å away) move by up to 0.3 Å outwards and 0.1 Å inwards. At a charge of −1, one Te atom nearby moves 1.1 Å towards the site, and then has 1 In at 2.80 Å, 1 Te at 2.98 Å and 1 Sc at 3.04 Å. At a charge of +1, one Te atom nearby moves 2.3 Å, into the empty site, and then has 4 Te at 2.85 to 3.43 Å and 1 In at 3.44 Å.", "These energies put the crystal 18 meV per atom above its competing phases of other formulas, which is within the functional's error, so it is taken as level with them, which narrows the chemical potentials' range or fixes them.", "At a charge of −1 the defect can capture an electron from the conduction-band bottom, which frees 0.64 eV. The atoms then move, by 14.7 amu^½ Å in mass-weighted distance, and give 0.48 eV to phonons, so the emission peaks at 0.17 eV. By the forces that set off that motion, the phonons' mean energy is 13 meV, and so the Huang–Rhys factor is 36. That makes the band 0.19 eV wide at half its height in the cold, and 0.37 eV at 300 K. The two states' parabolas cross 0.01 eV up, which is the classical barrier to capture without light. Any error in HSE06's gap passes into these energies. This capture is at the level (−1/−2), 0.52 eV above the valence-band top and 0.64 eV below the conduction-band bottom. That isn't among the levels above, since the state at a charge of −2 misses being stable by 0.06 eV where it comes nearest. In that state, with one unpaired electron and 50% of the atoms' spin on three Te, its 6 nearest Te (at first 2.90 to 2.99 Å away) move by up to 0.2 Å outwards and 0.2 Å inwards. Stiff modes rule the phonons' mean energy, and far softer ones the atoms' motion, so that Huang–Rhys factor can't be trusted. By these energies so much of what the capture frees goes to phonons that it would hardly give light, so its peak and width are only for information. In our tests in GaN, this method's emission peaks were 0.15 to 0.9 eV too low.", "With the Fermi level less than 0.15 eV below the conduction-band bottom its energy is below zero, so it would form until it had pushed the Fermi level back.", "At a charge of +1 it has in effect become Te on Sc's site beside a vacancy of Te. No barrier to that change was calculated, so a plain vacancy may persist, with other levels. Only the nearest neighbours are listed, so longer bonds may be left out."]}, "run_times": {"this_property": ["Our DFT code, r²SCAN single point, 2 runs (10 atoms): 9 s (36 k-points) and 17 s (120 k-points) on 4 vCPUs (AMD EPYC 9R45).", "Our DFT code, r²SCAN single point with band energies (10 atoms, 60 k-points, bands at 103 k-points): 14 s on 16 vCPUs (AMD EPYC).", "Our DFT code, r²SCAN single point with band energies, 2 runs (10 atoms): 17 s (60 k-points, bands at 16 k-points) and 19 s (80 k-points, bands at 4 k-points) on 4 vCPUs.", "Our DFT code, HSE06 single point (10 atoms, 80 k-points): 1.8 min on 32 vCPUs (AMD EPYC).", "Our DFT code, r²SCAN DFPT Γ-point phonons, permittivity and Born charges with their ground state (10 atoms, 60 k-points, 240-point k-mesh for the density and further k-points of its own for the field's response): 16 min on 4 vCPUs (Intel Xeon Platinum 8488C).", "pydefect, finite-size charge corrections, 49 runs: 2 to 3 s each on 4 vCPUs, summing to 1.8 min.", "Its runs, timed or not, include those on the perfect crystal, and any on an element, but not those behind its hull of competing phases."]}}